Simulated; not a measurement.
{"material": "amorphous Al₄₀Mg₃₁Si₂₉ oxide", "family": "silicate glasses and oxynitrides", "design": {"base": "Si", "second": "Mg", "second_percent": 31, "third": "Al", "third_percent": 40, "fourth": null, "fourth_percent": 0, "nitrogen": 0}, "nominal_atomic_percent": {"Al": 16.06, "Mg": 12.45, "O": 59.84, "Si": 11.65}, "method": "One cell of this glass, which learned potentials quenched from the melt and DFT then relaxed. One cell's values scatter about the glass's. Springs kept the hot anions from pairing. So fast a quench leaves more disorder than a real glass has, and the composition may really crystallise or unmix. VASP then calculated the cells in r²SCAN+rVV10 at one k-point, without spin. A cell counts as relaxed if no force is over 0.15 eV/Å. A learned potential proposes how the ions follow a strain or a field, and directions in which it slides are pinned. That can leave one cell's modulus a fifth too high. The moduli are Voigt's averages, an upper bound. Neighbours are counted within 1.32 times the cation's usual distance to its three nearest anions, and their means are over the cations. The mean bond length averages each kind of bond's median. The formation energy is from the elements' crystals and molecules, whose runs had their own cutoff and k-meshes, with no correction. The electrons' responses are plain r²SCAN's. The spectrum is of independent electrons on a finer mesh, with the empty bands raised by HSE06's shift. Tauc's line is fitted where α is 30,000 to 200,000 per cm, and no gap is given where it ends well below the cells' lowest transitions. The index is at 633 nm, from ε∞ in a finite field, with that spectrum's dispersion.", "check_against_measurements": {"summary": "Against measurements on dense films and bulk glasses of oxides and oxynitrides, this method's mean error, and its root-mean-square error in a change, were: density 1% low and 5% (45 cases); Young's modulus 18% low and 21% (29 cases); index 1% high and 3% (34 cases); dielectric constant κ 3% low and 37% (76 cases); Tauc gap 13% low and 23% (31 cases, and 1 with no value). Over amorphous materials of all sorts, they were 1% high and 2% for 50 bond lengths, and 1% high and 13% for 53 coordination numbers. No formation energy or thermal conductivity was compared.", "properties": {"density": {"bar": "met", "least_change_taken_as_resolved": "12%"}, "Young's modulus": {"bar": "missed, with an error in a change of 21% (23% among films), against a bar of 11% and 64% for predicting no change", "least_change_taken_as_resolved": "26%"}, "refractive index": {"bar": "missed, with an error in a change of 4.1% among films, against a bar of 3.5% and 19% for predicting no change", "least_change_taken_as_resolved": "7%"}, "dielectric constant κ": {"bar": "missed, with an error in a change of 37% (45% among films), against a bar of 15% and 90% for predicting no change", "least_change_taken_as_resolved": "57%"}, "Tauc gap": {"bar": "missed, with an error in a change of 23%, against a bar of 9% and 39% for predicting no change", "least_change_taken_as_resolved": "26%"}, "mean bond length": {"bar": "missed, with an error in a change of 2.7% among films, against a bar of 2% and 22% for predicting no change", "least_change_taken_as_resolved": "4%"}, "mean coordination number": {"bar": "missed, with an error in a change of 13% (15% among films), against a bar of 10% and 69% for predicting no change", "least_change_taken_as_resolved": "17%"}}}, "atoms_in_the_cell": {"Al": 16, "Mg": 12, "O": 58, "Si": 11}, "density_g_per_cm3": 2.774, "youngs_modulus_gpa": 105.436, "mean_coordination": 4.436, "mean_bond_length_angstrom": 1.833, "formation_energy_ev_per_atom": -3.071, "bulk_modulus_gpa": 96.18, "shear_modulus_gpa": 40.02, "failures": [], "structure_from_the_learned_potential": {"cubic_cell_side_angstrom": 10.564, "positions_angstrom": {"Al": [[5.882, 2.95, 3.686], [3.093, 9.35, 1.9], [10.459, 2.274, 2.954], [1.519, 2.318, 10.347], [7.212, 2.562, 1.46], [6.253, 0.258, 5.376], [4.414, 1.198, 2.096], [4.659, 9.647, 10.144], [8.011, 8.178, 3.974], [9.304, 9.529, 9.812], [6.016, 7.199, 7.712], [0.526, 4.778, 3.463], [4.235, 5.107, 5.751], [9.446, 1.67, 0.408], [10.25, 9.829, 2.2], [2.728, 2.692, 4.389]], "Mg": [[7.174, 4.236, 9.208], [2.742, 5.396, 0.639], [9.209, 6.969, 1.36], [9.968, 5.486, 6.203], [1.842, 7.337, 5.369], [7.926, 0.745, 3.329], [8.574, 2.929, 5.649], [6.13, 5.737, 2.293], [0.659, 7.116, 8.886], [0.403, 0.164, 5.39], [2.33, 3.838, 7.49], [6.816, 1.428, 8.808]], "O": [[0.283, 4.11, 7.552], [3.655, 5.375, 7.422], [4.919, 0.648, 9.296], [2.168, 1.214, 5.224], [6.607, 3.901, 2.335], [4.266, 5.73, 1.949], [10.186, 0.449, 3.52], [8.31, 3.183, 7.89], [0.458, 1.959, 1.246], [9.565, 1.303, 6.326], [5.564, 3.069, 9.151], [5.679, 4.466, 4.689], [5.986, 8.543, 10.096], [9.198, 8.455, 2.655], [10.405, 2.187, 9.408], [6.961, 6.668, 3.866], [3.19, 3.675, 5.722], [7.351, 8.233, 7.334], [7.077, 0.452, 6.934], [9.942, 4.953, 1.94], [9.352, 4.447, 9.864], [1.266, 9.466, 1.445], [7.251, 9.743, 4.329], [0.115, 6.516, 0.113], [1.932, 9.314, 5.092], [2.601, 6.366, 9.558], [0.416, 9.051, 9.471], [4.545, 10.166, 1.261], [3.469, 6.237, 4.621], [4.556, 10.452, 5.329], [1.902, 7.328, 7.316], [0.641, 5.876, 4.825], [1.495, 3.204, 3.285], [3.271, 7.978, 2.847], [7.271, 6.576, 1.052], [1.837, 5.756, 2.471], [9.842, 3.406, 4.205], [9.549, 9.469, 6.777], [8.528, 8.037, 10.098], [9.699, 6.873, 7.633], [6.909, 1.887, 4.744], [7.768, 2.282, 10.407], [8.76, 2.066, 2.122], [5.824, 6.2, 6.272], [9.391, 10.447, 0.738], [8.606, 0.209, 8.804], [6.695, 6.22, 9.081], [3.026, 8.902, 10.393], [1.316, 4.121, 0.123], [3.134, 0.128, 3.108], [3.924, 2.235, 0.698], [4.224, 2.417, 3.478], [6.215, 1.384, 2.301], [8.116, 4.891, 5.714], [1.902, 0.625, 10.043], [4.439, 7.818, 8.054], [2.874, 2.722, 9.027], [8.911, 7.518, 5.292]], "Si": [[8.852, 7.96, 6.827], [8.693, 0.255, 7.174], [3.041, 10.455, 4.75], [10.513, 4.953, 0.41], [6.832, 5.6, 5.129], [4.295, 2.182, 9.666], [7.053, 7.369, 10.234], [3.192, 6.781, 8.13], [9.772, 3.441, 8.563], [3.227, 6.393, 3.01], [1.608, 9.691, 10.358]]}}, "structure_relaxed_by_dft": {"cubic_cell_side_angstrom": 10.547, "positions_angstrom": {"Al": [[5.871, 2.94, 3.688], [3.085, 9.335, 1.886], [10.445, 2.265, 2.954], [1.51, 2.309, 10.325], [7.201, 2.552, 1.463], [6.243, 0.257, 5.368], [4.404, 1.195, 2.098], [4.653, 9.637, 10.122], [7.999, 8.161, 3.966], [9.293, 9.518, 9.789], [6.0, 7.206, 7.69], [0.513, 4.763, 3.464], [4.234, 5.1, 5.746], [9.432, 1.667, 0.41], [10.238, 9.814, 2.198], [2.718, 2.691, 4.385]], "Mg": [[7.156, 4.246, 9.182], [2.76, 5.353, 0.64], [9.196, 6.953, 1.358], [9.954, 5.481, 6.193], [1.834, 7.327, 5.364], [7.923, 0.737, 3.329], [8.557, 2.932, 5.64], [6.13, 5.723, 2.281], [0.653, 7.096, 8.875], [0.404, 0.161, 5.4], [2.323, 3.844, 7.48], [6.807, 1.438, 8.792]], "O": [[0.281, 4.106, 7.539], [3.665, 5.364, 7.419], [4.903, 0.657, 9.279], [2.158, 1.214, 5.219], [6.595, 3.889, 2.341], [4.267, 5.723, 1.944], [10.172, 0.445, 3.522], [8.289, 3.172, 7.873], [0.462, 1.949, 1.244], [9.546, 1.309, 6.307], [5.557, 3.078, 9.138], [5.672, 4.448, 4.695], [5.985, 8.539, 10.095], [9.181, 8.443, 2.646], [10.387, 2.177, 9.39], [6.955, 6.653, 3.855], [3.184, 3.673, 5.717], [7.338, 8.235, 7.316], [7.062, 0.46, 6.924], [9.922, 4.94, 1.941], [9.336, 4.443, 9.845], [1.263, 9.456, 1.434], [7.245, 9.724, 4.33], [0.117, 6.51, 0.118], [1.92, 9.295, 5.092], [2.599, 6.341, 9.554], [0.417, 9.039, 9.436], [4.535, 10.156, 1.255], [3.464, 6.224, 4.615], [4.546, 10.436, 5.322], [1.893, 7.301, 7.309], [0.638, 5.873, 4.815], [1.486, 3.192, 3.283], [3.238, 7.962, 2.839], [7.27, 6.547, 1.035], [1.835, 5.716, 2.465], [9.819, 3.407, 4.197], [9.545, 9.459, 6.777], [8.526, 8.024, 10.074], [9.68, 6.858, 7.627], [6.903, 1.882, 4.739], [7.757, 2.272, 10.392], [8.749, 2.057, 2.123], [5.808, 6.208, 6.254], [9.384, 10.427, 0.735], [8.588, 0.216, 8.793], [6.679, 6.22, 9.051], [3.026, 8.884, 10.37], [1.312, 4.108, 0.11], [3.121, 0.13, 3.099], [3.925, 2.246, 0.703], [4.213, 2.41, 3.479], [6.204, 1.373, 2.308], [8.106, 4.888, 5.719], [1.91, 0.625, 10.014], [4.425, 7.819, 8.049], [2.863, 2.725, 9.01], [8.909, 7.513, 5.28]], "Si": [[8.841, 7.951, 6.817], [8.677, 0.263, 7.163], [3.028, 10.436, 4.743], [10.498, 4.945, 0.413], [6.821, 5.593, 5.124], [4.286, 2.19, 9.65], [7.051, 7.36, 10.21], [3.189, 6.767, 8.125], [9.752, 3.431, 8.548], [3.215, 6.377, 3.004], [1.607, 9.673, 10.328]]}}, "run_times": ["melt and quench on the learned potential PET-MAD-S 1.6 (with VASP's single points, to correct its pressure), 6 runs (97 to 102 atoms): 5,913 to 6,543 s each on 4 vCPUs (AMD EPYC).", "r²SCAN+rVV10 relaxation in VASP, 6 runs (97 to 102 atoms): 182 to 314 s each on 16 vCPUs (AMD EPYC, Intel Xeon).", "r²SCAN response to a field in VASP, 4 runs (99 to 102 atoms): 559 to 872 s each on 16 vCPUs (AMD EPYC, Intel Xeon).", "r²SCAN+rVV10 force constants in VASP, 4 runs (99 to 102 atoms): 455 to 655 s each on 16 vCPUs (AMD EPYC).", "r²SCAN+rVV10 elastic constants in VASP, 6 runs (97 to 102 atoms): 615 to 1,594 s each on 16 vCPUs (AMD EPYC, Intel Xeon).", "HSE06 levels in VASP, 4 runs (99 to 102 atoms): 90 to 162 s each on 16 vCPUs (AMD EPYC, Intel Xeon).", "r²SCAN optical spectrum in VASP, 4 runs (99 to 102 atoms): 296 to 565 s each on 16 vCPUs (AMD EPYC, Intel Xeon)."]}